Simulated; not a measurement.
{"formula": "Nb3Se5Cl7", "space_group": "P2_1/m", "property": "band gap under pressure", "method": {"name": "r²SCAN+rVV10, from cells of slightly less and more volume with the shape and atoms relaxed, at 0 K", "program": "dft", "known_error": "In our tests of r²SCAN on nine mostly stiff crystals without moments, the gap's dE/d ln V was on average 1.0 eV from the measured one and its dE/dP 7 meV per GPa, though a soft crystal's error per GPa can be many times that."}, "notes": ["Its molecules, chains or layers are only weakly bound to one another, so the modulus, and any slope per GPa, is rough.", "The remaining notes are on the crystal's structure and ground state.", "The gap in r²SCAN+rVV10 is typically 20 to 30% too narrow, by our tests."], "caution": "Some of these results are doubtful; see the notes after them.", "values": {"gap_slope_with_pressure_meV_per_GPa": -75.6, "gap_slope_with_log_volume_eV": 1.25, "least_direct_gap_slope_with_log_volume_eV": 0.85, "hydrostatic_bulk_modulus_GPa": 16.6}, "structure": {"cell": {"a": 7.62, "b": 12.661, "c": 8.093, "beta": 106.88}, "sites": [["Nb", "2e", 0.0958, 0.25, 0.018], ["Nb", "4f", 0.4769, 0.1096, 0.4405], ["Se", "2e", 0.0719, 0.25, 0.7322], ["Se", "4f", 0.2112, 0.5298, 0.3728], ["Se", "4f", 0.3131, 0.026, 0.6548], ["Cl", "2e", 0.2103, 0.25, 0.3713], ["Cl", "2e", 0.5547, 0.25, 0.6833], ["Cl", "2e", 0.6754, 0.25, 0.3525], ["Cl", "4f", 0.1078, 0.6171, 0.9613], ["Cl", "4f", 0.3526, 0.1169, 0.0984]], "relaxed_in": "r²SCAN+rVV10", "starting_structure": "a measured one from the Crystallography Open Database"}, "ground_state": {"method": "r²SCAN+rVV10", "program": "dft", "energy_above_hull_meV_per_atom": 5, "band_gap_eV": 1.25, "magnetic_order": "none"}, "notes_on_the_results": {"notes": ["With 2% less and more volume (steps of 0.02 in ln V), and the shape and atoms relaxed, the pressure changes by +0.37 and −0.30 GPa, which is a bulk modulus of 16.6 GPa. Each 1% of volume changes a by 0.60%, b by 0.08% and c by 0.40%, and the angles too.", "The r²SCAN+rVV10 gap changes by −27 meV when squeezed and by +23 meV when stretched, so dE/d ln V is 1.25 eV and dE/dP is −75.6 meV per GPa.", "The least direct gap changes by −18 meV when squeezed and by +16 meV when stretched, so its dE/d ln V is 0.85 eV and its dE/dP is −51.1 meV per GPa.", "A slope of under 1 eV in the volume is within the method's error, so even its sign is unsure."]}, "run_times": {"this_property": ["r²SCAN+rVV10 relaxation in a fixed cell, 9 runs (30 atoms, 63 k-points): from 36 s (3 steps) to 2.7 min (5 steps) on 16 vCPUs, summing to 10 min.", "r²SCAN+rVV10 single point with band energies, 3 runs (30 atoms, 12 k-points): from 11 s (bands at 18 k-points) to 63 s (bands at 41 k-points) on 16 vCPUs, summing to 2.1 min.", "Together these used 3.3 vCPU-hours."]}}